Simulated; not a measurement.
{"formula": "RbF·H2O", "space_group": "Pnma", "property": "Seebeck coefficient against doping and temperature", "of": {"carriers": "holes"}, "method": {"name": "Boltzmann equation at a constant relaxation time, on HSE06's bands with spin–orbit coupling, as our own script fitted them to its levels and r²SCAN's", "program": "The DFT code and BoltzTraP2 26.3.1", "known_error": "In our only tests with gaps over 1 eV in r²SCAN, on three oxides and TiCoSb, whose gaps reach 2.2 eV, it fell short of all 14 measured coefficients, typically by a third. Our checks add no k-points between the lines that a note describes, so a value can occasionally be off by several times what they show, above all where many bands cross near an edge, as in a supercell."}, "notes": ["Each mass is that of one parabolic band with as many holes and the same conductivity or Seebeck coefficient.", "The values without an axis are for grains of all orientations side by side.", "While one sign of carrier conducts, the coefficient depends on how the relaxation time changes with energy, and not on its length. The second set of values has scattering in proportion to the density of states, which in doped crystals missed measurements by more, nearly always falling short, and sometimes had the wrong sign.", "Doping only moves the Fermi level in the static crystal's bands, which is crude at 10²¹ per cm³. Phonon drag and polarons are left out, and whether the crystal can be so doped or so heated isn't calculated.", "The remaining notes are on the crystal's structure and ground state.", "The gap in r²SCAN is typically 20 to 30% too narrow, by our tests."], "caution": "Some of these results are doubtful; see the notes after them.", "values": {"net_doping_per_cm3": [1e+18, 1e+19, 1e+20, 1e+21], "seebeck_coefficient_microvolt_per_K": {"300 K": [804, 605, 407, 210], "600 K": [855, 657, 458, 259], "900 K": [876, 678, 480, 280]}, "seebeck_coefficient_with_scattering_by_density_of_states_microvolt_per_K": {"300 K": [776, 578, 380, 185], "600 K": [839, 640, 442, 244], "900 K": [870, 672, 473, 274]}, "seebeck_coefficient_by_axis_microvolt_per_K": {"a": {"300 K": [778, 580, 382, 186], "600 K": [843, 645, 446, 248], "900 K": [867, 669, 470, 271]}, "b": {"300 K": [819, 620, 422, 225], "600 K": [865, 667, 468, 269], "900 K": [886, 688, 489, 289]}, "c": {"300 K": [801, 602, 404, 203], "600 K": [837, 639, 440, 240], "900 K": [854, 656, 457, 256]}}, "conductivity_over_relaxation_time_1e18_per_ohm_m_s": {"300 K": [0.0016, 0.016, 0.16, 1.5], "600 K": [0.001, 0.01, 0.1, 0.98], "900 K": [0.00074, 0.0074, 0.074, 0.71]}, "conductivity_over_relaxation_time_by_axis_1e18_per_ohm_m_s": {"a": {"300 K": [0.0014, 0.014, 0.14, 1.2], "600 K": [0.00076, 0.0076, 0.075, 0.71], "900 K": [0.00052, 0.0052, 0.052, 0.5]}, "b": {"300 K": [0.0025, 0.025, 0.25, 2.4], "600 K": [0.0018, 0.018, 0.18, 1.7], "900 K": [0.0013, 0.013, 0.13, 1.3]}, "c": {"300 K": [0.00093, 0.0093, 0.093, 0.87], "600 K": [0.00054, 0.0054, 0.053, 0.5], "900 K": [0.00035, 0.0035, 0.035, 0.33]}}, "fermi_level_below_the_valence_band_top_eV": {"300 K": [-0.19, -0.13, -0.07, -0.01], "600 K": [-0.43, -0.32, -0.2, -0.07], "900 K": [-0.69, -0.51, -0.33, -0.15]}, "conductivity_mass_in_electron_masses": {"300 K": [17, 17, 17, 19], "600 K": [27, 27, 28, 29], "900 K": [38, 38, 38, 40]}, "seebeck_mass_in_electron_masses": {"300 K": [11, 11, 11, 10], "600 K": [8.2, 8.2, 8.2, 7.9], "900 K": [6.5, 6.5, 6.4, 6.2]}, "highest_power_factor_over_relaxation_time_1e10_W_per_m_K2_s": {"300 K": 6.7, "600 K": 6.6, "900 K": 5.6}, "doping_at_that_power_factor_per_cm3": {"300 K": 1e+21, "600 K": 1e+21, "900 K": 1e+21}, "seebeck_coefficient_at_that_power_factor_microvolt_per_K": {"300 K": 210, "600 K": 259, "900 K": 280}, "gap_of_these_bands_eV": 7.5}, "structure": {"cell": {"a": 7.994, "b": 4.172, "c": 8.284}, "sites": [["Rb", "4c", 0.2406, 0.25, 0.0472], ["O", "4c", 0.4942, 0.25, 0.7977], ["H", "8d", 0.0325, 0.0621, 0.7647], ["F", "4c", 0.398, 0.25, 0.3595]], "relaxed_in": "r²SCAN", "starting_structure": "a calculated one from the Materials Project"}, "ground_state": {"method": "r²SCAN", "program": "dft", "energy_above_hull_meV_per_atom": 0, "magnetic_order": "none"}, "notes_on_the_results": {"notes": ["The holes are so heavy that they may hop rather than move in bands, which the calculation assumes.", "The bands are r²SCAN's, corrected by a fit to HSE06's own levels at 43 k-points. Near the edges the fit misses a point that is left out of it by about 1 meV, on average.", "The bands have a gap of 7.50 eV, against a gap of 6.30 eV in r²SCAN with spin–orbit coupling.", "Within 0.3 eV of their top, the valence bands have maxima at Γ (one valley), at the zone-boundary point k = (0, 0, 0.5) (one valley, 0.01 eV lower), at Γ (one valley, 0.09 eV lower) and at the zone-boundary point k = (0.5, 0, 0) (one valley, 0.10 eV lower). Here k is in the reciprocal axes of the conventional cell. Valleys with a barrier of under 15 meV between them count as one. Where two bands cross, the interpolation can make the crossing look like a valley.", "The sums count the calculated bands' states within 1.2 eV of the band edges, with BoltzTraP2's limit on the Fermi function's argument (fd._FD_XMAX) set to 60. For the second set, our script finds the mean squared velocity at each energy in bins of 0.005 meV, on up to eight randomly shifted k-meshes.", "BoltzTraP2 interpolated the bands from 292 k-points that symmetry leaves distinct, and misses further points near the edges by about 1 meV. The crystal's lattice planes lie up to 8.3 Å apart, so each k-point near a band edge was put on a line of 16 across the zone, at right angles to those planes. As a check, the sums were repeated with lines of half as many, and with a Fourier series that is smoother from one line to the next, each time with other random shifts. That changes the given tables of Seebeck coefficients and conductivities by 1% or less, with a coefficient's size taken as at least 86 μV/K and at most 500.", "The highest power factor is sought among the dopings of 10¹⁷ to 10²¹ per cm³ that give the coefficient the carriers' own sign, and leave the Fermi level within 0.5 eV of the gap. At 300, 600 and 900 K it is still rising at one of those limits."]}, "run_times": {"this_property": ["r²SCAN+SOC single point with band energies, 4 runs (20 atoms, 32 k-points): from 10 s (bands at 9 k-points) to 21 s (bands at 61 k-points) on 16 vCPUs (AMD EPYC), summing to 62 s.", "Gaussian-process model of a hybrid's correction to the bands, 3 runs: 2 s each on 4 vCPUs (AMD EPYC), summing to 6 s.", "HSE06+SOC single point with band energies, 2 runs (20 atoms, 16 k-points, light settings): 94 s (bands at 15 k-points) and 97 s (bands at 19 k-points) on 16 vCPUs (AMD EPYC).", "r²SCAN+SOC single point with band energies, 2 runs (20 atoms, 32 k-points): 2.8 min (bands at 101 k-points) and 3.1 min (bands at 102 k-points) on 16 vCPUs (Intel Xeon).", "BoltzTraP2, band interpolation and Boltzmann transport, 3 runs (20 atoms, 18 bands): from 32 s (292 irreducible k-points) to 35 s (204 irreducible k-points) on 4 vCPUs (AMD EPYC), summing to 1.7 min.", "BoltzTraP2, band interpolation and search for valleys (20 atoms, 18 bands, 95 irreducible k-points): 3 s on 4 vCPUs (AMD EPYC).", "Together these used 2.8 vCPU-hours."]}}